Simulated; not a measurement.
{"material": "amorphous SiO₂/largely crystalline HfO₂ with an oxide layer of 50% Al and 50% Ta", "family": "dipole layers between amorphous silica and largely crystalline hafnia", "design": {"dopant": "Ta", "codopant": "Al", "share": 50}, "added_cations_1e14_per_cm2": {"Al": 3.63, "Ta": 3.63}, "method": "Learned potentials made this structure. NEP89 quenched the two films, and PET-MAD relaxed them, and then, with every mass set to 25 u, melted the middle of the stack at 5000 K, held it at 3200 K for 4.5 ps, cooled it to 1400 K in 9 ps and then to 100 K, and relaxed it. r²SCAN at 500 eV (PAW, Γ point, dipole correction) then relaxed it for up to 12 steps, towards 0.12 eV/Å. Atoms tagged 0 stayed where the potentials put them, and those tagged 2 moved as one body. The undoped stacks' and crystalline oxides' values were calculated beforehand in the DFT code, with the same PAW files. A threshold shift is the vacuum step of a blank, which is the same stack with a layer of HfO₂, less this stack's.", "check_against_measurements": "This method missed its check: for six elements, differences between mean shifts were 0.32 V off, where 0.25 was allowed and predicting no change gives 0.44. That supports a large change's direction, and not its size. The other quantities are unchecked. Measured with Al alone, in other stacks: +40 mV for each 10¹⁴/cm² (Suarez-Segovia et al., IEEE Electron Device Letters), and +0.12 V for 0.56 nm of its oxide (Zheng et al., IEEE Transactions on Electron Devices, 2022).", "limits": "There is no silicon channel, gate metal or fixed charge, and the layer was put at the interface by hand. The potentials have no explicit long-range electrostatics. PET-MAD's energies favour large dipoles more than r²SCAN's do, so it probably exaggerates differences between layers. The slab's free faces can set its gap. The melt's height is fixed by an assumed volume for each oxide, which the added thickness mostly repeats.", "note": "This is one small glass. Its step scatters from glass to glass by 0.6 to 1.2 V, depending on the layer, so only the mean of many is a prediction. A state's shares are as the DFT code divides it among the atoms, and another division would give other shares.", "zero_of_the_shifts": "The blank only adds HfO₂ to HfO₂, which should shift nothing, yet its vacuum step lies 0.26 ± 0.05 V from that of the stack with no layer, for an unknown cause. So the zero of these shifts is unsure by about that much, and those from the blank were mostly more negative than the measured ones.", "threshold_shift_of_all_cells_V": {"mean": 0.101, "standard_error": 0.066, "cells": 125, "mean_from_the_stack_with_no_layer": 0.368}, "r2SCAN": {"vacuum_step_hafnia_less_silica_eV": -2.149, "slab_gap_eV": 3.262, "highest_filled_state_shares": {"O": 0.95, "Si": 0.04, "Hf": 0.0, "Al": 0.01, "Ta": 0.0}, "lowest_empty_state_shares": {"O": 0.38, "Si": 0.0, "Hf": 0.1, "Al": 0.01, "Ta": 0.51}, "threshold_shift_V": 0.761, "largest_force_left_eV_per_angstrom": 0.114, "dopants": {"Al": {"effective_coordination_number": 4.07, "oxygen_bond_angstrom": 1.783, "share_of_its_oxygens_on_Si": 0.67, "share_of_its_oxygens_on_Hf": 0.2}, "Ta": {"effective_coordination_number": 5.23, "oxygen_bond_angstrom": 1.959, "share_of_its_oxygens_on_Si": 0.2, "share_of_its_oxygens_on_Hf": 0.7}}, "Si_O_Si_bridges": 41, "oxygens_on_one_Si": 14, "O_O_bonds": 0}, "structure_from_the_learned_potentials": {"cell_angstrom": [10.5, 10.5, 29.0], "elements": "O O O Si O O Si Si O O O O O O Si O O Si Si O O O Si O O Si Si Si Si O O O Si Si O O O O O O O O O Si O Si O O O O O O Si Si Si O Si O Si O Si O O Si O Si Si O O O O O O O Hf O O O Hf O O O Hf O O O O Hf Hf Hf O Hf Hf Hf O Hf Hf O Hf O Hf Hf O O O Hf Hf O O O O O Hf O O O Hf O O O Hf Hf O Hf O Hf Hf O O O O O O O O O Hf O O O O O O O Al O O O Ta Al O O Ta Ta O O O O O O O O O Ta Al O Al O", "tags": "001010111011001110000110000011110101011110001100110011000111111100001100212122211211121222112121112111212212211112122212222121111112221122221212111111111111111111111111", "positions_angstrom": [[1.993, 1.491, 8.836], [4.124, 2.274, 7.439], [0.086, 8.012, 12.706], [9.264, 4.665, 5.915], [8.065, 7.945, 12.034], [5.684, 2.677, 5.408], [5.032, 10.129, 9.459], [2.766, 5.803, 10.786], [5.975, 2.896, 11.323], [8.797, 4.752, 7.47], [8.582, 10.008, 14.951], [1.506, 5.879, 9.729], [2.145, 7.383, 7.9], [10.11, 0.345, 8.592], [5.99, 5.678, 10.263], [6.41, 6.058, 17.805], [3.724, 3.376, 9.674], [0.971, 0.713, 7.829], [4.201, 2.12, 5.834], [4.209, 0.537, 5.472], [8.827, 8.846, 5.925], [1.735, 9.907, 11.903], [8.649, 10.491, 9.23], [0.707, 1.694, 6.546], [6.186, 9.282, 5.904], [2.077, 8.446, 6.667], [9.853, 7.606, 6.235], [4.667, 9.713, 6.292], [3.2, 0.062, 11.561], [9.379, 5.649, 12.745], [6.394, 5.55, 11.875], [6.48, 4.644, 9.083], [0.854, 7.152, 8.864], [5.942, 6.051, 13.364], [7.365, 2.613, 7.539], [4.319, 5.95, 10.278], [4.688, 10.034, 7.881], [6.179, 9.33, 10.295], [9.159, 4.494, 15.147], [0.721, 8.256, 10.059], [2.45, 7.274, 11.784], [10.065, 7.369, 7.861], [2.804, 2.816, 5.261], [7.881, 3.848, 8.456], [3.65, 9.742, 10.241], [4.024, 9.858, 14.292], [1.689, 9.894, 7.271], [1.978, 3.761, 7.538], [8.459, 3.144, 12.683], [6.869, 6.984, 9.846], [3.549, 8.567, 5.991], [7.71, 10.076, 7.928], [9.169, 7.221, 12.994], [9.411, 4.161, 13.462], [2.926, 2.761, 8.406], [8.186, 3.61, 5.242], [1.425, 3.113, 6.152], [5.262, 1.198, 9.641], [4.66, 2.351, 10.601], [3.398, 1.658, 11.432], [7.442, 8.315, 10.543], [6.658, 5.406, 14.682], [4.225, 10.276, 12.776], [1.186, 8.415, 11.584], [9.304, 6.249, 5.498], [7.235, 2.443, 5.916], [7.643, 9.903, 6.317], [7.726, 0.898, 5.626], [8.602, 3.481, 9.818], [2.482, 4.726, 11.918], [0.268, 4.088, 5.582], [0.856, 7.983, 5.683], [8.195, 4.755, 23.706], [9.285, 4.854, 20.174], [1.651, 3.002, 23.33], [8.128, 0.997, 10.355], [8.193, 1.256, 23.701], [0.179, 10.004, 21.944], [9.566, 8.253, 22.231], [1.488, 8.451, 19.684], [4.045, 8.332, 19.933], [0.177, 3.005, 21.942], [2.614, 6.496, 19.694], [9.325, 8.245, 20.027], [3.185, 2.701, 18.457], [2.902, 10.01, 21.746], [4.562, 1.73, 16.571], [1.652, 10.004, 23.332], [1.652, 6.502, 23.325], [6.902, 6.503, 23.333], [1.396, 0.91, 19.957], [2.736, 5.866, 16.491], [4.318, 8.255, 22.228], [10.495, 8.094, 18.245], [2.946, 8.255, 23.698], [7.952, 9.846, 19.551], [5.32, 7.913, 18.096], [6.803, 8.044, 19.556], [6.898, 3.003, 23.33], [8.914, 1.806, 16.645], [8.301, 3.217, 19.453], [10.101, 3.373, 16.748], [0.503, 1.254, 23.758], [3.742, 8.113, 16.745], [2.946, 4.753, 23.696], [9.565, 1.254, 22.23], [1.684, 3.011, 19.756], [5.754, 8.257, 23.758], [5.428, 3.002, 21.94], [9.049, 6.81, 17.755], [1.456, 6.679, 17.841], [6.818, 8.032, 16.472], [5.171, 4.504, 18.57], [2.904, 6.505, 21.742], [8.639, 7.36, 14.569], [5.43, 6.505, 21.943], [4.313, 1.253, 22.23], [0.505, 4.756, 23.756], [4.16, 0.898, 20.12], [8.153, 10.004, 21.747], [6.901, 10.004, 23.33], [9.564, 4.754, 22.231], [8.196, 8.254, 23.704], [7.887, 5.829, 16.174], [0.505, 8.251, 23.756], [7.964, 6.331, 19.537], [9.894, 0.215, 16.271], [1.551, 4.184, 16.64], [8.369, 4.282, 17.585], [4.106, 4.859, 20.171], [4.056, 4.335, 16.661], [8.152, 6.504, 21.748], [0.18, 6.503, 21.936], [5.753, 4.753, 23.755], [6.117, 10.206, 18.386], [6.809, 4.692, 19.841], [4.317, 4.753, 22.226], [5.752, 1.253, 23.756], [2.899, 2.999, 21.743], [2.944, 1.255, 23.706], [4.005, 6.27, 18.23], [8.15, 3.007, 21.746], [8.588, 1.223, 19.95], [5.432, 10.005, 21.937], [7.78, 2.59, 11.118], [3.221, 8.448, 14.265], [10.403, 2.981, 18.747], [4.37, 5.865, 13.47], [2.598, 10.031, 19.799], [2.001, 4.275, 13.521], [0.416, 3.62, 13.588], [3.245, 10.347, 18.01], [7.084, 8.817, 14.835], [4.918, 1.202, 18.337], [5.545, 9.921, 14.909], [2.944, 3.103, 14.464], [8.735, 9.007, 9.898], [6.144, 2.58, 18.712], [9.185, 9.752, 17.913], [1.496, 4.931, 19.961], [0.924, 9.259, 16.762], [1.023, 1.718, 16.318], [6.156, 7.686, 13.611], [2.852, 2.615, 16.209], [2.663, 9.477, 16.523], [2.07, 5.881, 14.528], [3.053, 6.94, 13.487], [3.022, 0.192, 15.283]]}, "structure_after_r2SCAN": {"cell_angstrom": [10.5, 10.5, 29.0], "elements": "O O O Si O O Si Si O O O O O O Si O O Si Si O O O Si O O Si Si Si Si O O O Si Si O O O O O O O O O Si O Si O O O O O O Si Si Si O Si O Si O Si O O Si O Si Si O O O O O O O Hf O O O Hf O O O Hf O O O O Hf Hf Hf O Hf Hf Hf O Hf Hf O Hf O Hf Hf O O O Hf Hf O O O O O Hf O O O Hf O O O Hf Hf O Hf O Hf Hf O O O O O O O O O Hf O O O O O O O Al O O O Ta Al O O Ta Ta O O O O O O O O O Ta Al O Al O", "tags": "001010111011001110000110000011110101011110001100110011000111111100001100212122211211121222112121112111212212211112122212222121111112221122221212111111111111111111111111", "positions_angstrom": [[1.993, 1.491, 8.836], [4.124, 2.274, 7.439], [0.053, 7.818, 12.669], [9.264, 4.665, 5.915], [8.047, 7.736, 11.914], [5.684, 2.677, 5.408], [4.991, 10.057, 9.454], [2.739, 5.744, 10.647], [5.898, 2.793, 11.361], [8.797, 4.752, 7.47], [8.448, 9.644, 14.642], [1.431, 5.827, 9.67], [2.145, 7.383, 7.9], [10.11, 0.345, 8.592], [5.91, 5.659, 10.058], [6.27, 5.48, 17.463], [3.721, 3.333, 9.692], [0.971, 0.713, 7.829], [4.201, 2.12, 5.834], [4.209, 0.537, 5.472], [8.827, 8.846, 5.925], [1.687, 9.801, 11.93], [8.651, 10.463, 9.209], [0.707, 1.694, 6.546], [6.186, 9.282, 5.904], [2.077, 8.446, 6.667], [9.853, 7.606, 6.235], [4.667, 9.713, 6.292], [3.121, -0.032, 11.491], [9.391, 5.424, 12.545], [6.247, 5.403, 11.644], [6.42, 4.606, 8.936], [0.854, 7.152, 8.864], [5.84, 5.787, 13.157], [7.365, 2.613, 7.539], [4.25, 5.971, 10.068], [4.688, 10.034, 7.881], [6.127, 9.242, 10.297], [9.201, 4.142, 14.911], [0.704, 8.236, 10.057], [2.421, 7.162, 11.716], [10.065, 7.369, 7.861], [2.804, 2.816, 5.261], [7.881, 3.848, 8.456], [3.568, 9.662, 10.17], [3.964, 9.639, 14.128], [1.689, 9.894, 7.271], [1.978, 3.761, 7.538], [8.361, 2.928, 12.609], [6.836, 6.945, 9.69], [3.549, 8.567, 5.991], [7.71, 10.076, 7.928], [9.138, 6.978, 12.855], [9.421, 3.919, 13.23], [2.926, 2.761, 8.406], [8.186, 3.61, 5.242], [1.425, 3.113, 6.152], [5.205, 1.116, 9.687], [4.594, 2.271, 10.624], [3.312, 1.567, 11.432], [7.415, 8.236, 10.458], [6.629, 5.032, 14.344], [4.204, 10.095, 12.644], [1.153, 8.309, 11.584], [9.304, 6.249, 5.498], [7.235, 2.443, 5.916], [7.643, 9.903, 6.317], [7.726, 0.898, 5.626], [8.517, 3.494, 9.855], [2.535, 4.619, 11.743], [0.268, 4.088, 5.582], [0.856, 7.983, 5.683], [7.967, 4.08, 23.318], [9.105, 4.194, 19.797], [1.422, 2.327, 22.942], [8.082, 0.949, 10.314], [7.964, 0.58, 23.314], [-0.049, 9.328, 21.557], [9.337, 7.577, 21.843], [1.324, 7.809, 19.331], [3.867, 7.693, 19.593], [-0.051, 2.329, 21.555], [2.404, 5.833, 19.327], [9.157, 7.592, 19.652], [2.977, 1.957, 18.007], [2.674, 9.335, 21.359], [4.544, 1.225, 16.23], [1.423, 9.328, 22.944], [1.423, 5.826, 22.938], [6.674, 5.828, 22.946], [1.217, 0.227, 19.495], [2.671, 5.269, 16.204], [4.089, 7.58, 21.84], [10.376, 7.521, 17.87], [2.717, 7.58, 23.31], [7.799, 9.2, 19.178], [5.165, 7.311, 17.786], [6.637, 7.401, 19.226], [6.67, 2.327, 22.943], [8.764, 1.269, 16.481], [8.126, 2.55, 19.059], [9.994, 2.838, 16.452], [0.274, 0.579, 23.37], [3.568, 7.379, 16.375], [2.718, 4.077, 23.308], [9.337, 0.578, 21.843], [1.551, 2.348, 19.384], [5.526, 7.582, 23.37], [5.199, 2.327, 21.552], [8.93, 6.245, 17.41], [1.307, 6.059, 17.498], [6.684, 7.543, 16.237], [5.059, 3.885, 18.224], [2.676, 5.83, 21.354], [8.551, 7.016, 14.406], [5.202, 5.83, 21.556], [4.085, 0.577, 21.843], [0.276, 4.081, 23.368], [3.969, 0.261, 19.737], [7.925, 9.328, 21.359], [6.672, 9.328, 22.942], [9.335, 4.078, 21.843], [7.968, 7.578, 23.316], [7.791, 5.338, 15.898], [0.276, 7.575, 23.369], [7.822, 5.686, 19.166], [9.784, -0.273, 15.98], [1.459, 3.585, 16.334], [8.211, 3.733, 17.255], [3.881, 4.094, 19.779], [3.97, 3.729, 16.368], [7.924, 5.828, 21.36], [-0.048, 5.827, 21.548], [5.525, 4.078, 23.367], [5.996, 9.593, 18.054], [6.643, 4.065, 19.495], [4.088, 4.078, 21.838], [5.523, 0.577, 23.369], [2.67, 2.324, 21.355], [2.716, 0.58, 23.318], [3.886, 5.643, 17.962], [7.921, 2.332, 21.358], [8.462, 0.566, 19.61], [5.204, 9.329, 21.55], [7.67, 2.499, 11.058], [3.02, 8.269, 14.145], [10.267, 2.371, 18.416], [4.283, 5.651, 13.453], [2.462, 9.38, 19.383], [1.982, 3.954, 13.236], [0.402, 3.329, 13.182], [3.193, 9.617, 17.599], [6.979, 8.435, 14.659], [4.776, 0.579, 17.952], [5.419, 9.539, 14.828], [2.852, 2.706, 14.155], [8.713, 8.976, 9.886], [6.013, 1.931, 18.405], [9.07, 9.157, 17.569], [1.307, 4.264, 19.582], [0.807, 8.69, 16.381], [0.815, 1.203, 15.893], [6.051, 7.418, 13.371], [2.743, 2.002, 15.837], [2.544, 8.805, 16.036], [1.937, 5.526, 14.302], [2.934, 6.683, 13.399], [2.881, -0.09, 15.097]]}, "run_times": ["melt and quench of 2 cells with the learned potential PET-MAD, 64 runs (168 atoms): 2,241 to 5,120 s each on 4 vCPUs (AMD EPYC, Intel Xeon).", "r²SCAN relaxation, 128 runs (168 atoms): 85 to 1,260 s each on 16 vCPUs (AMD EPYC, Intel Xeon).", "HSE06 single point, 3 runs (168 atoms): 426 to 1,190 s each on 16 vCPUs (AMD EPYC, Intel Xeon)."]}